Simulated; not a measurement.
{"formula": "Ba2NiAs3", "space_group": "Fmmm", "property": "plasma frequency and Fermi velocity", "method": {"name": "r²SCAN+rVV10", "program": "The DFT code and BoltzTraP2 26.3.1", "known_error": "In our tests on 28 metals, its plasma frequencies missed the measured ones by 13% in the median and were mostly too high, most of all in the magnets Fe and FeSn, at 1.7 and 2.6 times the measured."}, "notes": ["BoltzTraP2 interpolated the bands from 832 irreducible k-points. The sums over the Fermi surface are at 300 K, without spin–orbit coupling. The plasma frequency is Drude's, unscreened. All electrons are taken to have one mean free path λ, which isn't calculated. Correlations that make electrons heavier are left out."], "structure": {"cell": {"a": 9.25, "b": 9.3, "c": 14.679}, "sites": [["Ba", "8f", 0.25, 0.25, 0.25], ["Ba", "8h", 0, 0.2221, 0], ["Ni", "8i", 0, 0, 0.3312], ["As", "8i", 0, 0, 0.1777], ["As", "16n", 0.2058, 0, 0.4166]], "relaxed_in": "r²SCAN+rVV10", "starting_structure": "a calculated one from the Alexandria database"}, "values": {"plasma_frequency_eV": 2.25, "rms_fermi_velocity_1e5_m_per_s": 2.86, "resistivity_times_mean_free_path_1e-16_ohm_m2": 32.0, "lowest_plasma_frequency_eV": 1.06, "highest_plasma_frequency_eV": 3.12, "resistivity_times_mean_free_path_along_best_axis_1e-16_ohm_m2": 19.2, "resistivity_times_mean_free_path_along_worst_axis_1e-16_ohm_m2": 108}, "ground_state": {"method": "r²SCAN+rVV10", "program": "dft", "energy_above_hull_meV_per_atom": 114, "magnetic_order": "none"}, "notes_on_the_results": {"notes": ["The plasma frequency is 3.12 eV along a, 2.09 along c and 1.06 along b, with a root mean square of 2.25. On their own k-mesh, these sums have 0.62 states per eV and atom at the Fermi level.", "The resistivity times λ is 19.2 × 10⁻¹⁶ Ω m² along a, 30.9 along c and 108 along b, with a harmonic mean of 32.0."]}, "run_times": {"this_property": ["r²SCAN+rVV10 single point with band energies, 7 runs (12 atoms, 147 k-points): from 20 s (bands at 129 k-points) to 93 s (bands at 832 k-points) on 16 vCPUs (Intel Xeon), summing to 6.3 min.", "BoltzTraP2, band interpolation and Boltzmann transport, 4 runs (12 atoms, 5 bands): from 2 s (48 irreducible k-points) to 5 s (832 irreducible k-points) on 4 vCPUs (AMD EPYC), summing to 12 s.", "Together these used 1.7 vCPU-hours."]}}